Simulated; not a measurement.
{"material": "ZrNi₃ on diamond(001)", "family": "contacts to diamond", "design": {"semiconductor": "diamond", "face": "(001)", "contact": "ZrNi3", "termination": null}, "name": "ZrNi₃ on diamond(001)", "semiconductor": "diamond", "semiconductor_face": "(001)", "contact": "ZrNi3", "contact_structure": "relaxed from COD 1523228", "contact_space_group": "P6_3/mmc", "spin": "none, so any magnetic order is left out", "terminating_element": null, "segregated_element": null, "method": "Periodic cells of alternating semiconductor and contact, each with two interfaces and its own orientation of the contact, which takes the strain. The learned potential PET-MAD chose each cell's endings and arrangement. Our DFT code then relaxed all but the semiconductor's middle in r²SCAN (PAW, 480 eV). A barrier joins r²SCAN's Fermi level to the bulk's HSE06 band edges through the electrostatic potential in that middle, with spin–orbit coupling in the valence edge. It and the interface energy are means of the cell's two interfaces. The interface energy is against the bulk semiconductor and the strained contact, whose strain energy is the learned potential's, at the chemical potentials given, which are in the middle of any range that is left free, and against the pure element for any added atoms. That with no reservoir has each cell at the potentials that favour it least, of those that the two crystals allow. A relaxation has settled once its forces are under 0.12 eV/Å and the next step promises under 0.03 eV, or once they are under 0.35 eV/Å and two steps have gained under 0.03 eV.", "check_against_measurements": {"summary": "This method failed its comparison with measurements on such contacts. Against published hole barriers of 38 contacts on bare or terminated diamond, it was 0.62 eV off (root mean square), and 0.31 eV too high on average. The difference between two contacts or terminations was 0.66 eV off, which ties with the 0.67 eV of predicting none. Compounds and interface energies are unchecked. That comparison came before terminated faces were made to keep their order, and a rerun of most of those cases was no better. The calculated gap is 5.30 eV, against a measured 5.47 (as quoted by Baumann and Nemanich, Journal of Applied Physics 83, 2072, 1998). So these values are this method's, and aren't known to be a real contact's.", "properties": {}}, "notes": ["with one cell, the barrier is that of the arrangement found, and another search could give a different one", "every interface is clean and at 0 K; the search lets the outer 3 to 4 Å of each crystal mix, which for a reactive metal can take up most or all of the contact, as that may be only 11 Å thick", "the search is short and can miss the lowest arrangement, and the barriers have no image lowering or band bending", "the k-mesh is shifted to leave out the zone's centre, so states at a band's very edge aren't sampled; a negative barrier means that the Fermi level lies in the band, and its size is rough", "VASP supplied the band edges' small steps from the k-mesh to the true extrema, and the spin–orbit shift"], "electron_barrier_eV": 4.18, "hole_barrier_eV": 1.12, "hse06_band_gap_eV": 5.3, "interface_energy_J_per_m2": 3.61, "interface_energy_with_no_reservoir_J_per_m2": 3.66, "values_are": "means over the cells", "cells_without_a_result": 0, "barrier_standard_error_eV": 0.14, "barrier_standard_error_is": "from the 0.14 eV by which such a contact's cells usually scatter", "chemical_potentials_against_the_elements_eV": {"C": 0.0, "Zr": -0.89, "Ni": -0.3}, "cells": [{"contact_face": "(20-21)", "contact_strains_percent": [4.0, -4.4], "area_angstrom2": 50.7, "formula": "C160Ni41Zr14", "electron_barrier_eV": 4.18, "hole_barrier_eV": 1.12, "interface_energy_J_per_m2": 3.61, "k_mesh": [6, 4, 1], "largest_force_eV_per_angstrom": 0.159, "relaxation_settled": true, "thickest_mixed_layer_angstrom": 0.0, "contact_atoms": 55, "contact_atoms_over_3.6_angstrom_from_the_semiconductors": 36, "structure_from_the_learned_potential": {"lattice_angstrom": [[-5.035, 0.0, 0.0], [-2.518, -10.071, 0.0], [-2.519, -4.279, 32.245]], "species": ["Ni", "Ni", "Ni", "Zr", "Ni", "Ni", "Zr", "Ni", "Ni", "Zr", "Ni", "Ni", "Zr", "Ni", "Ni", "C", "C", "C", "C", "C", "C", "C", "C", "C", "C", "C", "C", "C", "C", "C", "C", "C", "C", "C", "C", "C", "C", "C", "C", "C", "C", "C", "C", "C", "C", "C", "C", "C", "C", "C", "C", "C", "C", "C", "C", "C", "C", "C", "C", "C", "C", "C", "C", "C", "C", "C", "C", "C", "C", "C", "C", "C", "C", "C", "C", "C", "C", "C", "C", "C", "C", "C", "C", "C", "C", "C", "C", "C", "C", "C", "C", "C", "C", "C", "C", "C", "C", "C", "C", "C", "C", "C", "C", "C", "C", "C", "C", "C", "C", "C", "C", "C", "C", "C", "C", "C", "C", "C", "C", "C", "C", "C", "C", "C", "C", "C", "C", "C", "C", "C", "C", "C", "C", "C", "C", "C", "C", "C", "C", "C", "C", "C", "C", "C", "C", "C", "C", "C", "C", "C", "C", "C", "C", "C", "C", "C", "C", "C", "C", "C", "C", "C", "C", "C", "C", "C", "C", "C", "C", "C", "C", "C", "C", "C", "C", "Ni", "Ni", "Zr", "Ni", "Ni", "Ni", "Zr", "Ni", "Ni", "Zr", "Ni", "Ni", "Zr", "Ni", "Ni", "Ni", "Ni", "Zr", "Ni", "Ni", "Ni", "Ni", "Zr", "Ni", "Ni", "Zr", "Ni", "Ni", "Ni", "Ni", "Zr", "Ni", "Ni", "Zr", "Ni", "Ni", "Ni", "Ni", "Zr", "Ni"], "cartesian_positions_angstrom": [[-2.521, -7.944, -11.998], [-3.818, -2.766, -11.677], [-1.227, -2.765, -11.676], [-5.038, -7.884, -11.697], [-1.182, -0.194, -11.572], [-3.861, -0.197, -11.572], [-2.519, -5.185, -11.461], [-5.037, -5.152, -11.287], [-5.04, -1.858, -9.78], [-2.516, -8.958, -9.635], [-3.833, -3.959, -9.466], [-1.199, -3.96, -9.466], [-2.518, -1.086, -9.478], [-6.258, -6.474, -9.382], [-3.81, -6.473, -9.379], [-1.232, -2.566, -8.092], [-3.803, -2.565, -8.099], [-3.771, -5.091, -8.001], [-6.286, -5.093, -8.004], [-3.79, -9.611, -7.927], [-6.282, -9.615, -7.926], [-6.287, -7.883, -7.907], [-3.769, -7.879, -7.898], [-2.522, -2.5, -7.239], [-5.031, -2.533, -7.215], [-2.508, -5.084, -7.159], [-5.029, -5.07, -7.16], [-5.034, -9.947, -7.121], [-2.521, -9.949, -7.11], [-5.034, -7.626, -7.087], [-2.508, -7.629, -7.057], [-5.036, -1.236, -6.309], [-2.515, -1.226, -6.295], [-2.519, -3.794, -6.27], [-5.037, -3.78, -6.262], [-5.03, -6.32, -6.25], [-2.511, -6.332, -6.238], [-2.522, -8.802, -6.108], [-5.032, -8.793, -6.121], [-3.774, -1.251, -5.39], [-3.781, -3.774, -5.375], [-1.256, -1.247, -5.389], [-1.26, -3.771, -5.376], [-6.287, -6.304, -5.342], [-3.772, -6.299, -5.343], [-6.29, -8.814, -5.276], [-3.782, -8.82, -5.273], [-3.775, -2.513, -4.47], [-1.259, -2.512, -4.474], [-3.77, -5.032, -4.46], [-1.261, -5.032, -4.464], [-3.777, -0.012, -4.442], [-3.78, -7.552, -4.423], [-1.259, -0.01, -4.441], [-6.294, -7.548, -4.425], [-5.036, -10.071, -3.561], [-5.036, -7.553, -3.561], [-5.036, -5.036, -3.561], [-2.518, -10.071, -3.561], [-2.518, -7.553, -3.561], [-2.518, -5.036, -3.561], [-2.518, -2.518, -3.561], [-5.036, -2.518, -3.561], [-5.036, -8.812, -2.67], [-5.036, -6.294, -2.67], [-5.036, -3.777, -2.67], [-2.518, -8.812, -2.67], [-2.518, -6.294, -2.67], [-2.518, -3.777, -2.67], [-2.518, -1.259, -2.67], [-5.036, -1.259, -2.67], [-1.259, -1.259, -1.78], [-3.777, -8.812, -1.78], [-3.777, -6.294, -1.78], [-3.777, -1.259, -1.78], [-6.294, -8.812, -1.78], [-6.294, -6.294, -1.78], [-1.259, -3.777, -1.78], [-3.777, -3.777, -1.78], [-3.777, -10.071, -0.89], [-3.777, -7.553, -0.89], [-3.777, -5.036, -0.89], [-3.777, 0.0, -0.89], [-6.294, -7.553, -0.89], [-6.294, -5.036, -0.89], [-1.259, -2.518, -0.89], [-3.777, -2.518, -0.89], [-5.036, -2.518, 0.0], [-2.518, -10.071, 0.0], [-2.518, -7.553, 0.0], [-2.518, -2.518, 0.0], [-5.036, -10.071, 0.0], [-5.036, -7.553, 0.0], [-5.036, -5.036, 0.0], [-2.518, -5.036, 0.0], [-5.036, -1.259, 0.89], [-2.518, -8.812, 0.89], [-2.518, -6.294, 0.89], [-2.518, -1.259, 0.89], [-5.036, -8.812, 0.89], [-5.036, -6.294, 0.89], [-5.036, -3.777, 0.89], [-2.518, -3.777, 0.89], [-3.777, -3.777, 1.78], [-3.777, -1.259, 1.78], [-6.294, -8.812, 1.78], [-1.259, -3.777, 1.78], [-1.259, -1.259, 1.78], [-3.777, -8.812, 1.78], [-3.777, -6.294, 1.78], [-6.294, -6.294, 1.78], [-3.777, -2.518, 2.67], [-6.294, -10.071, 2.67], [-6.294, -7.553, 2.67], [-1.259, -2.518, 2.67], [-3.777, -10.071, 2.67], [-3.777, -7.553, 2.67], [-3.777, -5.036, 2.67], [-1.259, -5.036, 2.67], [-2.518, -5.036, 3.561], [-2.518, -2.518, 3.561], [-5.036, -10.071, 3.561], [-5.036, -5.036, 3.561], [-5.036, -2.518, 3.561], [-2.518, -10.071, 3.561], [-2.518, -7.553, 3.561], [-5.036, -7.553, 3.561], [-2.523, -8.801, 4.43], [-2.523, -1.275, 4.441], [-5.039, -8.802, 4.43], [-5.04, -1.275, 4.435], [-2.523, -6.291, 4.462], [-5.04, -6.294, 4.457], [-5.036, -3.774, 4.47], [-2.526, -3.774, 4.467], [-6.299, -8.799, 5.3], [-3.785, -1.267, 5.315], [-3.781, -8.8, 5.303], [-1.259, -1.274, 5.322], [-6.295, -6.295, 5.353], [-3.786, -6.302, 5.352], [-3.78, -3.771, 5.373], [-1.263, -3.776, 5.37], [-3.785, 0.004, 6.14], [-1.269, 0.004, 6.14], [-6.298, -7.564, 6.231], [-3.786, -7.564, 6.236], [-3.784, -5.04, 6.257], [-3.792, -2.501, 6.269], [-6.298, -5.04, 6.262], [-1.274, -2.51, 6.271], [-5.044, -10.06, 6.976], [-2.528, -10.06, 6.984], [-2.523, -7.579, 7.128], [-5.045, -7.581, 7.13], [-2.524, -5.043, 7.138], [-5.041, -5.049, 7.16], [-2.53, -2.494, 7.185], [-5.05, -2.488, 7.175], [-5.041, -8.886, 7.935], [-2.525, -8.89, 7.948], [-2.528, -1.137, 7.984], [-5.045, -1.133, 8.007], [-2.521, -6.327, 8.055], [-5.042, -6.328, 8.07], [-2.527, -3.803, 8.082], [-5.043, -3.764, 8.118], [-6.298, -9.156, 8.773], [-3.784, -9.16, 8.773], [-3.784, -0.762, 8.81], [-1.27, -0.766, 8.809], [-3.777, -6.348, 8.907], [-6.303, -6.351, 8.909], [-3.751, -3.834, 8.969], [-1.301, -3.834, 8.969], [-6.377, -7.759, 10.263], [-3.708, -7.758, 10.262], [-5.04, -2.336, 10.276], [-6.322, -5.186, 10.381], [-3.764, -5.183, 10.383], [-2.522, -2.955, 10.469], [-2.523, -0.106, 10.691], [-2.524, -9.824, 11.105], [-2.526, -6.696, 12.19], [-5.042, -6.603, 12.378], [-1.222, -1.601, 12.462], [-3.826, -1.6, 12.463], [-2.524, -4.043, 12.713], [-5.041, -3.845, 12.747], [-6.307, -8.9, 12.777], [-3.778, -8.901, 12.777], [-5.042, -0.507, 14.302], [-2.523, -0.462, 14.486], [-3.858, -5.476, 14.453], [-6.225, -5.477, 14.453], [-1.2, -2.821, 14.667], [-3.847, -2.821, 14.668], [-2.523, -7.808, 14.757], [-5.041, -7.777, 14.849], [-5.041, -4.409, 16.315], [-2.522, -4.339, 16.421], [-3.839, -9.365, 16.515], [-6.243, -9.366, 16.515], [-6.244, -6.713, 16.716], [-3.838, -6.714, 16.716], [-5.04, -1.66, 16.736], [-2.522, -1.597, 16.913], [-5.04, -8.302, 18.368], [-2.522, -8.23, 18.537], [-1.304, -3.218, 18.472], [-3.74, -3.218, 18.473], [-3.742, -0.543, 18.767], [-1.303, -0.544, 18.767], [-5.04, -5.58, 18.739], [-2.523, -5.541, 18.818]]}, "structure_relaxed_in_r2scan": {"lattice_angstrom": [[-5.035, 0.0, 0.0], [-2.518, -10.071, 0.0], [-2.517, -4.317, 32.171]], "species": ["Ni", "Ni", "Ni", "Zr", "Ni", "Ni", "Zr", "Ni", "Ni", "Zr", "Ni", "Ni", "Zr", "Ni", "Ni", "C", "C", "C", "C", "C", "C", "C", "C", "C", "C", "C", "C", "C", "C", "C", "C", "C", "C", "C", "C", "C", "C", "C", "C", "C", "C", "C", "C", "C", "C", "C", "C", "C", "C", "C", "C", "C", "C", "C", "C", "C", "C", "C", "C", "C", "C", "C", "C", "C", "C", "C", "C", "C", "C", "C", "C", "C", "C", "C", "C", "C", "C", "C", "C", "C", "C", "C", "C", "C", "C", "C", "C", "C", "C", "C", "C", "C", "C", "C", "C", "C", "C", "C", "C", "C", "C", "C", "C", "C", "C", "C", "C", "C", "C", "C", "C", "C", "C", "C", "C", "C", "C", "C", "C", "C", "C", "C", "C", "C", "C", "C", "C", "C", "C", "C", "C", "C", "C", "C", "C", "C", "C", "C", "C", "C", "C", "C", "C", "C", "C", "C", "C", "C", "C", "C", "C", "C", "C", "C", "C", "C", "C", "C", "C", "C", "C", "C", "C", "C", "C", "C", "C", "C", "C", "C", "C", "C", "C", "C", "C", "Ni", "Ni", "Zr", "Ni", "Ni", "Ni", "Zr", "Ni", "Ni", "Zr", "Ni", "Ni", "Zr", "Ni", "Ni", "Ni", "Ni", "Zr", "Ni", "Ni", "Ni", "Ni", "Zr", "Ni", "Ni", "Zr", "Ni", "Ni", "Ni", "Ni", "Zr", "Ni", "Ni", "Zr", "Ni", "Ni", "Ni", "Ni", "Zr", "Ni"], "cartesian_positions_angstrom": [[-2.516, -7.878, -11.882], [-3.817, -2.749, -11.657], [-1.215, -2.749, -11.657], [-5.033, -7.783, -11.641], [-1.189, -0.158, -11.531], [-3.843, -0.158, -11.53], [-2.517, -5.145, -11.485], [-5.034, -5.059, -11.279], [-5.035, -1.839, -9.773], [-2.515, -9.008, -9.569], [-3.814, -3.943, -9.452], [-1.219, -3.942, -9.451], [-2.517, -1.094, -9.439], [-6.302, -6.458, -9.426], [-3.766, -6.459, -9.426], [-1.227, -2.553, -8.096], [-3.806, -2.554, -8.097], [-3.782, -5.104, -8.017], [-6.286, -5.104, -8.017], [-3.803, -9.642, -7.92], [-6.266, -9.644, -7.92], [-6.293, -7.866, -7.907], [-3.773, -7.866, -7.906], [-2.516, -2.488, -7.239], [-5.034, -2.522, -7.206], [-2.516, -5.08, -7.179], [-5.034, -5.084, -7.168], [-5.034, -9.949, -7.086], [-2.516, -9.968, -7.107], [-5.034, -7.628, -7.082], [-2.515, -7.623, -7.056], [-5.034, -1.237, -6.296], [-2.516, -1.226, -6.283], [-2.516, -3.788, -6.284], [-5.035, -3.784, -6.263], [-5.033, -6.327, -6.243], [-2.518, -6.321, -6.241], [-2.517, -8.807, -6.118], [-5.034, -8.794, -6.105], [-3.776, -1.25, -5.378], [-3.774, -3.777, -5.379], [-1.256, -1.249, -5.379], [-1.26, -3.78, -5.377], [-6.294, -6.308, -5.35], [-3.774, -6.306, -5.348], [-6.294, -8.809, -5.27], [-3.774, -8.808, -5.268], [-3.776, -2.516, -4.473], [-1.259, -2.516, -4.474], [-3.776, -5.038, -4.464], [-1.259, -5.041, -4.464], [-3.776, -0.006, -4.438], [-3.776, -7.546, -4.426], [-1.26, -0.007, -4.438], [-6.295, -7.547, -4.426], [-5.036, -10.071, -3.561], [-5.036, -7.553, -3.561], [-5.036, -5.036, -3.561], [-2.518, -10.071, -3.561], [-2.518, -7.553, -3.561], [-2.518, -5.036, -3.561], [-2.518, -2.518, -3.561], [-5.036, -2.518, -3.561], [-5.036, -8.812, -2.67], [-5.036, -6.294, -2.67], [-5.036, -3.777, -2.67], [-2.518, -8.812, -2.67], [-2.518, -6.294, -2.67], [-2.518, -3.777, -2.67], [-2.518, -1.259, -2.67], [-5.036, -1.259, -2.67], [-1.259, -1.259, -1.78], [-3.777, -8.812, -1.78], [-3.777, -6.294, -1.78], [-3.777, -1.259, -1.78], [-6.294, -8.812, -1.78], [-6.294, -6.294, -1.78], [-1.259, -3.777, -1.78], [-3.777, -3.777, -1.78], [-3.777, -10.071, -0.89], [-3.777, -7.553, -0.89], [-3.777, -5.036, -0.89], [-3.777, 0.0, -0.89], [-6.294, -7.553, -0.89], [-6.294, -5.036, -0.89], [-1.259, -2.518, -0.89], [-3.777, -2.518, -0.89], [-5.036, -2.518, 0.0], [-2.518, -10.071, 0.0], [-2.518, -7.553, 0.0], [-2.518, -2.518, 0.0], [-5.036, -10.071, 0.0], [-5.036, -7.553, 0.0], [-5.036, -5.036, 0.0], [-2.518, -5.036, 0.0], [-5.036, -1.259, 0.89], [-2.518, -8.812, 0.89], [-2.518, -6.294, 0.89], [-2.518, -1.259, 0.89], [-5.036, -8.812, 0.89], [-5.036, -6.294, 0.89], [-5.036, -3.777, 0.89], [-2.518, -3.777, 0.89], [-3.777, -3.777, 1.78], [-3.777, -1.259, 1.78], [-6.294, -8.812, 1.78], [-1.259, -3.777, 1.78], [-1.259, -1.259, 1.78], [-3.777, -8.812, 1.78], [-3.777, -6.294, 1.78], [-6.294, -6.294, 1.78], [-3.777, -2.518, 2.67], [-6.294, -10.071, 2.67], [-6.294, -7.553, 2.67], [-1.259, -2.518, 2.67], [-3.777, -10.071, 2.67], [-3.777, -7.553, 2.67], [-3.777, -5.036, 2.67], [-1.259, -5.036, 2.67], [-2.518, -5.036, 3.561], [-2.518, -2.518, 3.561], [-5.036, -10.071, 3.561], [-5.036, -5.036, 3.561], [-5.036, -2.518, 3.561], [-2.518, -10.071, 3.561], [-2.518, -7.553, 3.561], [-5.036, -7.553, 3.561], [-2.519, -8.802, 4.432], [-2.517, -1.274, 4.441], [-5.035, -8.801, 4.432], [-5.038, -1.273, 4.44], [-2.521, -6.291, 4.463], [-5.036, -6.294, 4.461], [-5.036, -3.774, 4.472], [-2.518, -3.775, 4.471], [-6.294, -8.803, 5.306], [-3.778, -1.271, 5.319], [-3.778, -8.805, 5.309], [-1.259, -1.274, 5.324], [-6.294, -6.29, 5.357], [-3.781, -6.298, 5.361], [-3.778, -3.772, 5.376], [-1.259, -3.77, 5.376], [-3.778, 0.0, 6.147], [-1.259, -0.001, 6.151], [-6.294, -7.56, 6.233], [-3.778, -7.566, 6.24], [-3.78, -5.038, 6.27], [-3.78, -2.503, 6.275], [-6.294, -5.036, 6.272], [-1.262, -2.505, 6.282], [-5.037, -10.064, 6.997], [-2.517, -10.052, 6.989], [-2.516, -7.582, 7.131], [-5.039, -7.582, 7.131], [-2.52, -5.052, 7.147], [-5.036, -5.054, 7.178], [-2.523, -2.494, 7.19], [-5.036, -2.482, 7.188], [-5.034, -8.881, 7.942], [-2.518, -8.884, 7.952], [-2.518, -1.146, 7.999], [-5.036, -1.124, 7.988], [-2.518, -6.335, 8.063], [-5.035, -6.334, 8.079], [-2.517, -3.802, 8.08], [-5.036, -3.76, 8.129], [-6.292, -9.137, 8.78], [-3.778, -9.137, 8.782], [-3.782, -0.796, 8.82], [-1.253, -0.796, 8.82], [-3.771, -6.367, 8.918], [-6.3, -6.367, 8.918], [-3.74, -3.85, 8.974], [-1.295, -3.85, 8.975], [-6.366, -7.745, 10.284], [-3.706, -7.743, 10.283], [-5.035, -2.352, 10.25], [-6.309, -5.184, 10.392], [-3.76, -5.184, 10.392], [-2.517, -2.996, 10.467], [-2.517, -0.132, 10.642], [-2.517, -9.848, 11.023], [-2.517, -6.704, 12.195], [-5.035, -6.61, 12.384], [-1.213, -1.619, 12.422], [-3.82, -1.623, 12.423], [-2.517, -4.061, 12.703], [-5.035, -3.867, 12.757], [-6.31, -8.942, 12.719], [-3.76, -8.942, 12.72], [-5.035, -0.533, 14.274], [-2.517, -0.469, 14.431], [-3.846, -5.488, 14.443], [-6.224, -5.487, 14.444], [-1.197, -2.837, 14.654], [-3.837, -2.838, 14.654], [-2.517, -7.835, 14.697], [-5.035, -7.788, 14.822], [-5.035, -4.421, 16.302], [-2.517, -4.333, 16.417], [-3.826, -9.384, 16.456], [-6.241, -9.383, 16.456], [-6.24, -6.721, 16.676], [-3.83, -6.721, 16.675], [-5.034, -1.686, 16.688], [-2.516, -1.614, 16.862], [-5.034, -8.325, 18.282], [-2.516, -8.226, 18.478], [-1.299, -3.201, 18.477], [-3.732, -3.199, 18.477], [-3.734, -0.55, 18.701], [-1.298, -0.551, 18.702], [-5.034, -5.6, 18.705], [-2.516, -5.524, 18.784]]}}], "run_times": ["structure search with the learned potential PET-MAD (215 atoms): 1,265 s on 16 vCPUs (AMD EPYC).", "r²SCAN relaxation in our DFT code (215 atoms): 866 s on 16 vCPUs (AMD EPYC).", "r²SCAN single point in our DFT code (215 atoms): 1,299 s on 16 vCPUs (AMD EPYC)."]}